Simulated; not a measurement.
{"formula": "Y8RuAg2", "space_group": "C2/m", "property": "plasma frequency and Fermi velocity", "method": {"name": "r²SCAN", "program": "The DFT code and BoltzTraP2 26.3.1", "known_error": "In our tests on 28 metals, its plasma frequencies missed the measured ones by 13% in the median and were mostly too high, most of all in the magnets Fe and FeSn, at 1.7 and 2.6 times the measured."}, "notes": ["BoltzTraP2 interpolated the bands from 514 irreducible k-points. The sums over the Fermi surface are at 300 K, without spin–orbit coupling. The plasma frequency is Drude's, unscreened. All electrons are taken to have one mean free path λ, which isn't calculated. Correlations that make electrons heavier are left out.", "These are the figures of the magnetic order that is given, and can change much with that order."], "caution": "The crystal's structure or ground state is in some doubt; see the notes after the results.", "structure": {"cell": {"a": 17.446, "b": 5.262, "c": 6.834, "beta": 108.13}, "sites": [["Y", "4i", 0.0897, 0, 0.4295], ["Y", "4i", 0.1604, 0, 0.9678], ["Y", "4i", 0.3022, 0, 0.6928], ["Y", "4i", 0.4713, 0, 0.2055], ["Ru", "2a", 0, 0, 0], ["Ag", "4i", 0.3163, 0, 0.2857]], "relaxed_in": "r²SCAN", "starting_structure": "a calculated one from the Alexandria database"}, "values": {"plasma_frequency_eV": 1.72, "rms_fermi_velocity_1e5_m_per_s": 2.15, "resistivity_times_mean_free_path_1e-16_ohm_m2": 37.3, "lowest_plasma_frequency_eV": 1.51, "highest_plasma_frequency_eV": 1.93, "resistivity_times_mean_free_path_along_best_axis_1e-16_ohm_m2": 29.0, "resistivity_times_mean_free_path_along_worst_axis_1e-16_ohm_m2": 49.5, "spin_polarisation_of_current_percent": 11}, "ground_state": {"method": "r²SCAN", "program": "dft", "energy_above_hull_meV_per_atom": 44, "magnetic_order": "ferromagnetic", "kind_of_order_is_decided_in_this_method": false}, "notes_on_the_results": {"notes": ["The plasma frequency is 1.93 eV along b, 1.70 at 12° from the normal to the bc plane and 1.51 at 12° from c, with a root mean square of 1.72.", "The resistivity times λ is 29.0 × 10⁻¹⁶ Ω m² along b, 38.7 at 12° from the normal to the bc plane and 49.5 at 12° from c, with a harmonic mean of 37.3.", "The mean plasma frequency is 1.28 eV for the majority spin and 1.15 eV for the minority spin, which add in squares. In these sums the two spins have 0.39 and 0.28 states per eV and atom, with root-mean-square velocities of 2.09 and 2.23 × 10⁵ m/s. With one relaxation time, the current's spin polarisation is 11%, in favour of the majority spin.", "The remaining notes are on the crystal's structure and ground state.", "The magnetic order is undecided, since a rougher run with opposed spins, which are slight within the atomic spheres, ended near or below parallel spins and wasn't followed up. DFT often gives a metal weak moments that the real one lacks, so this one's may not be real."]}, "run_times": {"this_property": ["r²SCAN single point with band energies, 5 runs (11 atoms, 320 k-points, spin-polarised): from 41 s (bands at 69 k-points) to 78 s (bands at 320 k-points) on 16 vCPUs (AMD EPYC), summing to 5.8 min.", "BoltzTraP2, band interpolation and Boltzmann transport, 3 runs (11 atoms, 15 bands): from 4 s (69 irreducible k-points) to 6 s (514 irreducible k-points) on 4 vCPUs (AMD EPYC), summing to 15 s.", "Together these used 93 vCPU-minutes."]}}